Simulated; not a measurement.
{"formula": "RbPbAsO4", "space_group": "P2_1/m", "property": "refractive index and optical absorption", "method": {"name": "r²SCAN by independent particles, moved to HSE06's gap, without excitons, local fields, phonons or spin–orbit coupling", "program": "dft", "known_error": "In our tests on 54 crystals with direct gaps over 1.2 eV, it missed the refractive index measured below the gap by 3% on average, while Abbe numbers were about a quarter too high, and absorption near the edge was often only half the measured."}, "notes": ["If p, d or f levels of Pb form a band edge, spin–orbit coupling mixes them, which can brighten a weak or forbidden transition, though not one that parity forbids, and can shrink the spread between polarisations.", "The onsets share the error of HSE06's gap. In our tests on 56 compounds of Tl, Pb or Bi, HSE06 without spin–orbit coupling missed the measured gap by 0.5 eV on average, and was usually too wide.", "Coordinates of k are in the reciprocal axes of the conventional cell.", "The remaining notes are on the crystal's structure and ground state.", "The gap in r²SCAN is typically 20 to 30% too narrow, by our tests.", "With spin–orbit coupling a gap in r²SCAN is usually too narrow, so it needn't be nearer the real one than the gap without."], "caution": "Some of these results are doubtful; see the notes after them.", "values": {"refractive_index_at_long_wavelengths": 1.79, "electronic_permittivity": 3.2, "refractive_index_at_589_nm": 1.83, "refractive_index_at_589_nm_by_polarisation": {"nearly perpendicular to the ab plane": 1.8, "along b": 1.83, "at 6° from a": 1.85}, "birefringence_at_long_wavelengths": 0.04, "birefringence_at_589_nm": 0.047, "abbe_number": 29, "onset_of_direct_absorption_at_1_per_μm_eV": 4.65, "onset_above_band_gap_eV": 0.0, "onset_of_direct_absorption_at_10_per_μm_eV": 5.23, "direct_absorption_at_589_nm_per_μm": 0, "efficiency_of_an_ideal_solar_cell_0.5_μm_thick_by_direct_absorption_percent": 0.0}, "structure": {"cell": {"a": 6.335, "b": 5.948, "c": 7.918, "beta": 113.87}, "sites": [["Rb", "2e", 0.1819, 0.25, 0.4527], ["Pb", "2e", 0.305, 0.25, 0.0185], ["As", "2e", 0.7669, 0.25, 0.7997], ["O", "2e", 0.938, 0.25, 0.6842], ["O", "2e", 0.9451, 0.25, 0.0306], ["O", "4f", 0.4064, 0.5197, 0.2486]], "relaxed_in": "r²SCAN", "starting_structure": "a calculated one from the Alexandria database"}, "ground_state": {"method": "r²SCAN", "program": "dft", "energy_above_hull_meV_per_atom": 0, "magnetic_order": "none"}, "notes_on_the_results": {"notes": ["Every transition is moved up by 0.73 eV, which makes the least direct gap 4.65 eV, as in HSE06. That is also its band gap, to within 0.02 eV.", "The transition across r²SCAN's least direct gap, at a point near k = (0.5, 0.34, −0.5), is weak: its Kane energy 2|p|²/m is 0.70 eV, as a mean over polarisations. The first transition at that point whose mean Kane energy is 1 eV or more lies 0.93 eV higher.", "Some polarisation reaches 1 per μm at 4.65 eV, and at 5.13 eV all of them do, a spread of 0.48 eV. The first polarisation lies at 4° from a and the last nearly perpendicular to the ab plane, 87° apart.", "Up to 12 eV, the mean ε₂, smoothed by 0.1 eV, has peaks of 3.3 at 6.6 eV, 3.5 at 7.4 eV, 2.3 at 9.9 eV and 3.0 at 11.6 eV.", "Spin–orbit coupling, which is left out, narrows the least direct gap by 0.19 eV, and may move the onsets by as much."]}, "run_times": {"this_property": ["HSE06 single point with band energies (14 atoms, 24 k-points, bands at 6 k-points): 12 s on 16 vCPUs (AMD EPYC).", "r²SCAN single point with independent-particle optics (14 atoms, 72 k-points, 36-point k-mesh for the optics, 116 bands, k·p interpolation between the k-points): 40 s on 4 vCPUs (AMD EPYC).", "r²SCAN single point with independent-particle optics (14 atoms, 72 k-points, 1 k-point for the optics, 29 empty bands): 17 s on 4 vCPUs (AMD EPYC).", "Together these used 7.0 vCPU-minutes."]}}